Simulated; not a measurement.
{"formula": "CaAgAs", "space_group": "P6_3mc", "property": "effective masses", "method": {"name": "r²SCAN without spin–orbit coupling or phonons, as the bare bands' conductivity masses, averaged over each edge's carriers at 300 K", "program": "The DFT code and BoltzTraP2 26.3.1", "known_error": "In our tests against HSE06 with spin–orbit coupling, r²SCAN's mean masses were 8% off for the electrons of 12 semiconductors and 13% off for the holes of nine, which were mostly too light."}, "notes": ["A carrier's mass is the harmonic mean over directions.", "The distance to the next band is the least at one k-point, among the states within 0.1 eV of the edge.", "Spin–orbit coupling splits a degenerate valence top, and can make the holes' density-of-states mass lighter."], "caution": "The crystal's structure or ground state is in some doubt; see the notes after the results.", "values": {"electron_mass_mₑ": 0.064, "electron_masses_by_direction_mₑ": {"in the ab plane": 0.046, "along c": 0.26}, "electron_density_of_states_mass_mₑ": 0.071, "effective_density_of_conduction_states_at_300_K_per_cm3": 4.7e+17, "conduction_bottom_at": "Γ", "distance_to_the_next_conduction_band_eV": 0.4, "hole_mass_mₑ": 0.19, "hole_masses_by_direction_mₑ": {"in the ab plane": 0.14, "along c": 0.75}, "hole_density_of_states_mass_mₑ": 0.36, "effective_density_of_valence_states_at_300_K_per_cm3": 5.4e+18, "valence_top_at": "Γ", "distance_to_the_next_valence_band_eV": 0.0}, "structure": {"cell": {"a": 4.466, "c": 7.684}, "sites": [["Ca", "2a", 0, 0, 0], ["Ag", "2b", "1/3", "2/3", 0.232], ["As", "2b", "1/3", "2/3", 0.7798]], "relaxed_in": "r²SCAN", "starting_structure": "a calculated one from the Open Quantum Materials Database"}, "ground_state": {"method": "r²SCAN", "program": "dft", "energy_above_hull_meV_per_atom": 41, "magnetic_order": "none"}, "notes_on_the_results": {"notes": ["Two bands meet at the valence top, to within 5 meV.", "The remaining notes are on the crystal's structure and ground state.", "The crystal lies 41 meV per atom above another structure of this formula, a measured one (COD 7209305) in space group P-62m.", "In r²SCAN, a gap as narrow as this crystal's is often half the real one, or less."]}, "run_times": {"this_property": ["r²SCAN single point with band energies, 4 runs (6 atoms, 196 k-points): from 12 s (bands at 48 k-points) to 18 s (bands at 84 k-points) on 4 vCPUs (Intel Xeon), summing to 60 s.", "r²SCAN single point with band energies, 2 runs (6 atoms, 196 k-points, bands at 320 k-points): 6 s each on 16 vCPUs (AMD EPYC).", "BoltzTraP2, band interpolation and Boltzmann transport (6 atoms, 4 bands, 220 irreducible k-points): 21 s on 4 vCPUs (AMD EPYC).", "Together these used 8.6 vCPU-minutes."]}}